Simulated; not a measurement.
{"formula": "Sr2CoRh2", "space_group": "Immm", "property": "plasma frequency and Fermi velocity", "method": {"name": "r²SCAN", "program": "The DFT code and BoltzTraP2 26.3.1", "known_error": "In our tests on 28 metals, its plasma frequencies missed the measured ones by 13% in the median and were mostly too high, most of all in the magnets Fe and FeSn, at 1.7 and 2.6 times the measured."}, "notes": ["BoltzTraP2 interpolated the bands from 8193 irreducible k-points. The sums over the Fermi surface are at 300 K, without spin–orbit coupling, averaged over magnetic domains. The plasma frequency is Drude's, unscreened. All electrons are taken to have one mean free path λ, which isn't calculated. Correlations that make electrons heavier are left out.", "These are the figures of the magnetic order that is given, and can change much with that order.", "The remaining notes are on the crystal's structure and ground state.", "r²SCAN puts the magnetic metals Cr, Fe and Co too low in energy beside many of their compounds, so one that has been made can seem unstable, most of all where that element is among its competing phases.", "r²SCAN can give a metal moments that are too large, or that the real one lacks, and can choose the wrong order."], "caution": "The crystal's structure or ground state is in some doubt; see the notes after the results.", "structure": {"cell": {"a": 4.213, "b": 5.504, "c": 9.493}, "sites": [["Sr", "4i", 0, 0, 0.3013], ["Co", "2b", 0, 0.5, 0.5], ["Rh", "4g", 0, 0.2542, 0]], "relaxed_in": "r²SCAN", "starting_structure": "a calculated one from the Alexandria database"}, "values": {"plasma_frequency_eV": 2.39, "rms_fermi_velocity_1e5_m_per_s": 2.87, "resistivity_times_mean_free_path_1e-16_ohm_m2": 30.0, "lowest_plasma_frequency_eV": 1.58, "highest_plasma_frequency_eV": 3.27, "resistivity_times_mean_free_path_along_best_axis_1e-16_ohm_m2": 17.5, "resistivity_times_mean_free_path_along_worst_axis_1e-16_ohm_m2": 57.4}, "ground_state": {"method": "r²SCAN", "program": "dft", "energy_above_hull_meV_per_atom": 52, "magnetic_order": "antiferromagnetic"}, "notes_on_the_results": {"notes": ["The plasma frequency is 3.27 eV along b, 1.98 along a and 1.58 along c, with a root mean square of 2.39. On their own k-mesh, these sums have 0.58 states per eV and atom at the Fermi level.", "The resistivity times λ is 17.5 × 10⁻¹⁶ Ω m² along b, 39.4 along a and 57.4 along c, with a harmonic mean of 30.0.", "The remaining notes are on the crystal's structure and ground state.", "In its magnetic order, a distortion shifts atoms by up to 0.01 Å, which is averaged out in the structure that is given."]}, "run_times": {"this_property": ["r²SCAN single point with band energies, 48 runs (20 atoms, 256 k-points, spin-polarised): from 83 s (bands at 57 k-points) to 4.2 min (bands at 320 k-points) on 16 vCPUs, summing to 1.8 h.", "BoltzTraP2, band interpolation and Boltzmann transport, 5 runs (20 atoms, 20 bands): from 4 s (57 irreducible k-points) to 46 s (2,795 irreducible k-points) on 4 vCPUs (AMD EPYC), summing to 66 s.", "BoltzTraP2, band interpolation and Boltzmann transport (20 atoms, 20 bands, 8,193 irreducible k-points): 3.5 min on 32 vCPUs (AMD EPYC).", "Together these used 31 vCPU-hours."]}}